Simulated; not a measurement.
{"formula": "Y3Pt4Ge4", "space_group": "Immm", "property": "orbital make-up of the electronic states", "method": {"name": "r²SCAN, with Löwdin's projections of the states", "program": "our DFT code", "known_error": "In our tests on 61 crystals, our DFT code and VASP agreed within 0.05 eV on a centre and 1 point on a share nine times in ten, but another choice of orbitals often changes a share by 10 to 60% of itself, and typically moves a centre by 0.1 eV, or by 0.3 for an early metal's d and 0.7 for a metal's p."}, "notes": ["Our DFT code projects the states on free atoms' orbitals, made orthogonal by Löwdin's method, and our own script averages over energy, so counts and shares are approximate.", "A shell's centre is the mean energy of the middle 80% of its filled states, over all its element's atoms, and its marks are the means around their 10% and 90% points. Its count includes its share of the bonds, so a formally empty shell has one too.", "Energies are from the Fermi level, and states are counted down to −12 eV, or −17 for Y 4d, Ge 4s and Ge 4p. A shell may have gaps between its marks, so its centre is a mean and needn't be a level. Weight in a distant band can pull a mark far out, and the centre too.", "Densities of states are of both spins, and are converged to about 5%, except beside narrow peaks and in dips. Those at the Fermi level are averaged over about 0.1 eV, so beside a steep edge they take in its tail.", "The rest of the states lies in shells that aren't named, such as most elements' outer s, or in no orbital, as between the atoms. Most metals' empty p shells aren't projected on, so their neighbours' counts and shares take in part of that weight.", "The d shell of Y is wide enough to take in part of the neighbours' states, so its weight in the filled states and at the Fermi level can be too high.", "These states are calculated without spin–orbit coupling, which would split Pt 5d."], "structure": {"cell": {"a": 4.179, "b": 7.081, "c": 13.822}, "sites": [["Y", "2a", 0, 0, 0], ["Y", "4j", 0.5, 0, 0.3744], ["Pt", "8l", 0, 0.2984, 0.3267], ["Ge", "4h", 0, 0.1867, 0.5], ["Ge", "4i", 0, 0, 0.2204]], "relaxed_in": "r²SCAN", "starting_structure": "a calculated one from the Alexandria database"}, "values": {"filled_shells": {"Y 4d": {"electrons_per_atom": 2.1, "centre_eV": -2.98, "lower_mark_eV": -8.3, "upper_mark_eV": -0.5}, "Pt 5d": {"electrons_per_atom": 9.0, "centre_eV": -3.83, "lower_mark_eV": -5.7, "upper_mark_eV": -1.9}, "Ge 4s": {"electrons_per_atom": 1.4, "centre_eV": -9.44, "lower_mark_eV": -10.9, "upper_mark_eV": -3.8}, "Ge 4p": {"electrons_per_atom": 3.0, "centre_eV": -3.63, "lower_mark_eV": -6.5, "upper_mark_eV": -0.8}}, "states_at_the_fermi_level_per_eV_per_atom": 0.34, "mean_states_per_eV_per_atom_in_ranges_from_the_fermi_level": {"−1.5 to 0 eV": 0.47, "−0.3 to 0 eV": 0.34, "0 to 0.3 eV": 0.38, "0 to 1.5 eV": 0.32}, "shares_at_the_fermi_level_percent": {"Y 4d": 37, "Ge 4p": 30, "Pt 5d": 26, "Ge 4s": 2, "the rest": 6}, "states_at_the_fermi_level_per_eV_per_atom_of_its_element": {"Y 4d": 0.46, "Pt 5d": 0.24, "Ge 4s": 0.015, "Ge 4p": 0.28}}, "ground_state": {"method": "r²SCAN", "program": "our DFT code", "energy_above_hull_meV_per_atom": 46, "magnetic_order": "none"}, "notes_on_the_results": {"notes": ["Within 1.5 eV of the Fermi level the density of states, per eV and atom and averaged over about 0.1 eV, is highest (0.66) at −1.40 eV. Within 1.5 eV of the Fermi level it is lowest (0.22) at +1.45 eV."]}, "run_times": {"this_property": ["Our DFT code, r²SCAN single point with density of states (11 atoms, 9×9×9 k-mesh, 17×17×17 k-mesh for the density of states): 74 s on 16 vCPUs (AMD EPYC)."]}}